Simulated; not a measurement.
{"formula": "GaSnCl3", "space_group": "R-3", "property": "relaxed structure and formation energy", "method": {"name": "r²SCAN+rVV10", "program": "dft", "known_error": "On layered crystals in our tests, it missed measured formation enthalpies by 0.08 eV per atom and volumes by 1.9% on average. Its competing phases and elements may have used any of our builds. Put on one zero, their energies agreed within 0.13 meV per atom in nine of ten, but about one magnetic run in fifty ended in another state."}, "notes": ["The values with spin–orbit coupling rest on a further run, with no atom moved. All the others leave it out.", "The hull is built from a list of measured and predicted phases of these elements, in the same method. Most of those were relaxed by a learned potential and then loosely by DFT, which in a few left the potential's cell as it was.", "The formation energy is relative to α-Ga, grey Sn and Cl₂ molecules.", "The gap of a halide in r²SCAN+rVV10 is typically 25 to 35% too narrow, by our tests."], "caution": "Some of these results are doubtful; see the notes after them.", "structure": {"cell": {"a": 8.015, "c": 15.082}, "sites": [["Ga", "6c", 0, 0, 0.1135], ["Sn", "6c", 0, 0, 0.3606], ["Cl", "18f", 0.0008, 0.2509, 0.7498]], "relaxed_in": "r²SCAN+rVV10", "before_relaxation": {"source": "a guess, made by putting other elements into another crystal's structure, and relaxing or resizing it with learned potentials", "space_group": "R-3", "cell": {"a": 7.749, "c": 19.301}, "sites": [["Ga", "6c", 0, 0, 0.1535], ["Sn", "6c", 0, 0, 0.3467], ["Cl", "18f", 0.0203, 0.2727, 0.7395]]}}, "values": {"formation_energy_eV_per_atom": -1.012, "energy_above_hull_meV_per_atom": 109, "cohesive_energy_eV_per_atom": 3.1, "band_gap_eV": 3.24, "gap_is_direct": false, "least_direct_gap_eV": 3.39, "density_g_per_cm3": 3.5, "volume_Å3_per_atom": 27.97, "magnetic_order": "none", "formation_energy_with_spin_orbit_eV_per_atom": -1.006, "band_gap_with_spin_orbit_eV": 3.22, "least_direct_gap_with_spin_orbit_eV": 3.36, "dimensions_of_bonding": 2, "is_polar": false, "nearest_neighbours_Å": {"Sn–Cl": 2.61, "Ga–Cl": 2.88}, "neighbours": {"Ga": "6 Cl (3 at 2.88 and 3 at 3.09 Å)", "Sn": "6 Cl (3 at 2.61 and 3 at 3.18 Å) [SnCl₃ trigonal pyramid]", "Cl": "2 Sn at 2.61 and 3.18 Å and 2 Ga at 2.88 and 3.09 Å"}, "shortest_distances_of_other_pairs_Å": {"Ga–Ga": 3.42, "Ga–Sn": 3.73}, "lowest_mixture_of_other_formulas": [{"formula": "Ga2SnCl8", "space_group": "C2/c", "share_of_atoms": 0.55, "formation_energy_eV_per_atom": -1.352, "structure_is_from": "Alexandria"}, {"formula": "GaCl2", "space_group": "C2/m", "share_of_atoms": 0.3, "formation_energy_eV_per_atom": -1.258, "structure_is_by_analogy": true}, {"formula": "Sn", "share_of_atoms": 0.15}], "energy_above_that_mixture_meV_per_atom": 109}, "notes_on_the_results": {"notes": ["DFT reaches this structure both by itself and after a learned potential has taken the relaxation's first steps. No distortion of lower symmetry was looked for, except any that an order of spins or orbitals brings, so the crystal may be unstable against one.", "The crystal's relaxation moved far from the starting structure.", "Through its 6 Cl, Ga shares a face with 1 Sn, edges with 3 Ga, and corners with 9 Sn. Through its 6 Cl, Sn shares a face with 1 Ga, edges with 3 Sn, and corners with 9 Ga.", "The strongest bonds, judged by their lengths, form layers, and the shortest contact between those is Sn–Cl at 3.18 Å.", "The GaCl₂ in the mixture lies 30 meV per atom below a measured form, which is in space group Pnna (COD 2107309).", "Another structure of this formula, one built by analogy with a form of InSnCl₃, in space group R-3 too, is level with the crystal, and has nearly the same volume.", "No moments survive from a start with parallel spins.", "The band gap is indirect, from Γ to a point near k = (0, 0.6, 0.53). The least direct gap lies at a point near k = (0.55, −0.54, 0.55). Here k is in the reciprocal axes of the conventional cell."]}, "run_times": {"relaxation_and_ground_state": ["The learned potential PET-MAD, first guess at the structure, which DFT may not use (10 atoms): 9 s on 4 vCPUs (AMD EPYC).", "r²SCAN+rVV10 single point, 3 runs (10 atoms): from 9 s (3×3×3 k-mesh) to 16 s (3×3×3 k-mesh, spin-polarised) on 4 vCPUs (Intel Xeon), summing to 41 s.", "r²SCAN+rVV10 relaxation, 2 runs (10 atoms): 5 s (162 k-points, 2 steps) and 20 s (50 k-points, 9 steps) on 16 vCPUs.", "r²SCAN+rVV10 relaxation, 2 runs (10 atoms): 17 s (16 k-points, 8 steps) and 17 s (3×3×3 k-mesh, 6 steps) on 4 vCPUs (Intel Xeon).", "r²SCAN+rVV10 single point with band energies (10 atoms, 50 k-points, bands at 53 k-points): 8 s on 16 vCPUs (Intel Xeon).", "r²SCAN+rVV10 single point with band energies, 2 runs (10 atoms, 50 k-points): 4 s (bands at 15 k-points) and 11 s (bands at 33 k-points) on 4 vCPUs.", "r²SCAN+rVV10+SOC single point with band energies (10 atoms, 3×3×3 k-mesh, bands at 12 k-points): 6 s on 16 vCPUs (Intel Xeon).", "Together these used 17 vCPU-minutes."]}}